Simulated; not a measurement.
{"formula": "Mn3Ir4Ga", "space_group": "Pmmm", "property": "magnetic moments under pressure", "method": {"name": "r²SCAN, from cells of slightly less and more volume with the shape and atoms relaxed, at 0 K", "program": "dft", "known_error": "In our tests of r²SCAN on three strongly magnetic metals, the net moment's fall with pressure was within 12% of the measured one in two of them, but three times too small in YFe₂, and in 29 crystals whose d ln m/d ln V was 1 or more, another meta-GGA found no magnetic order in half, and typically differed by a factor of two in the rest."}, "notes": ["r²SCAN can give V, Cr or Mn moments that are too large, or that the real metal lacks, and may then make it far too soft. In one test, on ten metals in which a third or more of the atoms were of those elements and had at least 1 μB, three bulk moduli were 24 to 43% below the measured ones, and the rest within 18%.", "The values leave out spin–orbit coupling.", "The remaining notes are on the crystal's structure and ground state.", "r²SCAN can give a metal moments that are too large, or that the real one lacks, and can choose the wrong order.", "r²SCAN's large moments on Mn made several metals' volumes over 5% too large in our tests."], "caution": "The crystal's structure or ground state is in some doubt; see the notes after the results.", "structure": {"cell": {"a": 3.059, "b": 4.262, "c": 8.533}, "sites": [["Mn", "1a", 0, 0, 0], ["Mn", "2r", 0, 0.5, 0.248], ["Ir", "1f", 0.5, 0.5, 0], ["Ir", "1h", 0.5, 0.5, 0.5], ["Ir", "2s", 0.5, 0, 0.2549], ["Ga", "1c", 0, 0, 0.5]], "relaxed_in": "r²SCAN", "starting_structure": "a calculated one from the Alexandria database"}, "values": {"log_moment_slope_with_log_volume": 0.37, "hydrostatic_bulk_modulus_GPa": 234}, "ground_state": {"method": "r²SCAN", "program": "dft", "energy_above_hull_meV_per_atom": 40, "magnetic_order": "antiferromagnetic"}, "notes_on_the_results": {"notes": ["With 2% less and more volume (steps of 0.02 in ln V), and the shape and atoms relaxed, in the same magnetic order, the pressure changes by +4.91 and −4.44 GPa, which is a bulk modulus of 234 GPa. Each 1% of volume changes a by 0.33%, b by 0.34% and c by 0.34%.", "The integral of the spin density's size, which is 1.66 μB per atom, changes by −0.73% when squeezed and by +0.74% when stretched, so d ln m/d ln V is 0.37.", "The remaining notes are on the crystal's structure and ground state.", "The crystal's relaxation moved far from the starting structure."]}, "run_times": {"this_property": ["r²SCAN relaxation in a fixed cell, 6 runs (16 atoms, 384 k-points, spin-polarised): from 33 s (2 steps) to 57 s (3 steps) on 16 vCPUs (AMD EPYC), summing to 4.1 min."]}}